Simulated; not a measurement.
{"formula": "Sc3SiN2", "space_group": "P6_3/mmc", "property": "relaxed structure and formation energy", "method": {"name": "r²SCAN", "program": "dft", "known_error": "On compounds other than oxides and halides in our tests, it missed measured formation enthalpies by 0.06 eV per atom and volumes by 1.6% on average. Its competing phases and elements may have used any of our builds. Put on one zero, their energies agreed within 0.13 meV per atom in nine of ten, but about one magnetic run in fifty ended in another state."}, "notes": ["A learned potential took the relaxation's first steps, and DFT finished it. No distortion of lower symmetry was looked for, except any that an order of spins or orbitals brings, so the crystal may be unstable against one.", "The hull is built from a list of measured and predicted phases of these elements, in the same method. Most of those were relaxed by a learned potential and then loosely by DFT, which in a few left the potential's cell as it was.", "In our tests the cohesive energies of 22 transition metals missed by 0.4 eV per atom on average, and a compound carries its elements' errors in proportion.", "The states at the Fermi level are averaged over about 0.1 eV.", "A label such as Sc1 counts that element's sites, in the structure's order.", "The formation energy is relative to hcp Sc (ferromagnetic in r²SCAN, unlike the real metal; the moments lower that metal by about 40 meV per Sc atom), diamond Si and N₂ molecules.", "Our list of phases has no other structure of this formula, so none was compared."], "values": {"formation_energy_eV_per_atom": -1.645, "energy_above_hull_meV_per_atom": 98, "cohesive_energy_eV_per_atom": 6.03, "band_gap_eV": 0.0, "states_at_fermi_level_per_eV_per_atom": 0.18, "unenhanced_sommerfeld_coefficient_mJ_per_K2_per_mol_of_atoms": 0.41, "density_g_per_cm3": 3.83, "volume_Å3_per_atom": 13.79, "magnetic_order": "none", "dimensions_of_bonding": 3, "is_polar": false, "nearest_neighbours_Å": {"Sc–N": 2.19, "Sc–Si": 2.83}, "neighbours": {"Sc1": "6 N at 2.28 Å and 12 Sc (6 at 3.11 and 6 at 3.21 Å) [ScN₆ octahedron]", "Sc2": "3 N at 2.19 Å, 3 Si at 2.83 Å and 9 Sc (3 at 3.11 and 6 at 3.21 Å)", "Si": "6 Sc at 2.83 Å", "N": "6 Sc (3 at 2.19 and 3 at 2.28 Å) [NSc₆ octahedron]"}, "shortest_distances_of_other_pairs_Å": {"Si–Si": 3.21}, "lowest_mixture_of_other_formulas": [{"formula": "ScN", "space_group": "Fm-3m", "share_of_atoms": 0.667, "formation_energy_eV_per_atom": -2.18, "structure_is_from": "the Materials Project"}, {"formula": "ScSi", "space_group": "Cmcm", "share_of_atoms": 0.333, "formation_energy_eV_per_atom": -0.87, "structure_is_from": "the Materials Project"}], "energy_above_that_mixture_meV_per_atom": 98}, "structure": {"cell": {"a": 3.205, "c": 18.605}, "sites": [["Sc", "2a", 0, 0, 0], ["Sc", "4f", "1/3", "2/3", 0.1347], ["Si", "2b", 0, 0, 0.25], ["N", "4f", "1/3", "2/3", 0.5714]], "relaxed_in": "r²SCAN", "before_relaxation": {"source": "a calculated one from the Open Quantum Materials Database", "space_group": "P6_3/mmc", "cell": {"a": 3.199, "c": 18.652}, "sites": [["Sc", "2a", 0, 0, 0], ["Sc", "4f", "1/3", "2/3", 0.1348], ["Si", "2b", 0, 0, 0.25], ["N", "4f", "1/3", "2/3", 0.5716]]}}, "notes_on_the_results": {"notes": ["Through its 6 N, Sc1 shares edges with 12 Sc, and corners with 6 Sc (Sc–N–Sc 177°). Through its 3 N, Sc2 shares edges with 3 Sc, and corners with 9 Sc (Sc–N–Sc 94 to 177°). That count leaves out Si.", "No lower state came from starting with parallel spins."]}, "run_times": {"relaxation_and_ground_state": ["The learned potential PET-MAD, first guess at the structure, which DFT may not use (12 atoms): 9 s on 4 vCPUs (Intel Xeon).", "r²SCAN single point, 5 runs (12 atoms): from 5 s (242 k-points, light settings) to 13 s (242 k-points, spin-polarised, light settings) on 4 vCPUs, summing to 45 s.", "r²SCAN relaxation (12 atoms, 288 k-points, 5 steps): 10 s on 16 vCPUs (Intel Xeon Platinum 8488C).", "r²SCAN relaxation (12 atoms, 675 k-points, 5 steps): 33 s on 4 vCPUs (Intel Xeon Platinum 8375C).", "r²SCAN single point with band energies (12 atoms, 432 k-points, bands at 138 k-points): 10 s on 16 vCPUs (Intel Xeon Platinum 8259CL).", "Together these used 11 vCPU-minutes."]}}